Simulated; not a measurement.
{"film": "amorphous In–Ga–Zn oxide (In:Ga:Zn = 1:2:1)", "defect": "an oxygen vacancy", "method": "Plane-wave PAW DFT in VASP 6.6.1, with the potentials In_d, Ga_d_GW, Zn, O and H, at 450 eV, in a periodic amorphous cell of about 72 metal atoms, made self-consistent at the one k-point (¼, ¼, ¼). Each run begins with a rough one in PBEsol, which in a charged cell gives a BRMIX warning, as it starts from neutral atoms. Every run is a single point at a structure that r²SCAN relaxed in our DFT code, in a cell that a learned potential had quenched. A defect's structure is a minimum from a search about one site. It needn't be the lowest there, nor its charge the stable one. The cell has one defect for about 100 O, and a uniform background cancels any charge. Its O are matched to the perfect film's by the least movement, which also names any vacant site, and a distance from the defect is from the nearest of that site and its H. r²SCAN and LAK are meta-GGAs, and HSE06 is a screened hybrid. A hyperfine coupling, as ESR or ENDOR sees it, is between the cell's one unpaired electron and a nucleus, with the atoms at rest, scalar relativity and no spin–orbit coupling. It has an isotropic (Fermi contact) part and a dipolar one, and its principal values include both. The core's polarisation is included for O, and left out for the metals. The nuclear g-factors are 5.586 for ¹H, −0.758 for ¹⁷O, 1.231 for ¹¹⁵In, 1.344 for ⁶⁹Ga and 0.350 for ⁶⁷Zn, from PySCF's table. An atom's spin is that within its own sphere, so the atoms' spins add up to less than one, and H's small sphere holds only about 37% of a neutral H atom's. The spread is the share of the atoms over which the spin lies, by the participation ratio of their spins' sizes. The pattern's standard deviation is that in field of all the ESR lines together, resolved splittings included, from the couplings of all the cell's In, Ga and H, taken as those isotopes, over all directions, at a g of 2 and in a much greater field. It isn't one line's width, and where one nucleus gives most of it, ESR may see separate lines. In, Ga and Zn count as bonded to O within 2.65, 2.35 and 2.5 Å, and to H within 2.45, 2.2 and 2.25, and H to O within 1.3.", "film's_making": "The film is modelled by 8 cubic, periodic and stoichiometric cells of 171 atoms, with no surface and no hydrogen of their own. A learned potential cooled each from a melt, at 10 K/ps from 1,900 to 700 K, at no pressure. r²SCAN relaxed the cells to zero pressure, though a cube keeps a shear stress of about 1 GPa, and aged them: it put a vacancy (neutral, and +2) or a proton at each O, or a hydride beside each metal atom, relaxed, undid that and relaxed again, and kept any form that was over 0.04 eV lower with no O–O or metal–metal bond. A wider search can still find lower ones. A sputtered or ALD film isn't made so, and its structure may differ.", "known_errors": "Such a form is almost never the stable one, and many sites have none. Of about 2,100, 99% lay over the mean of the two neighbouring charges in HSE06, and a neutral H atom by 1.7 to 3.2 eV. In eight small radicals in r²SCAN, each element's largest principal values were on average within 3% of those of PySCF with all electrons. In another, whose spin lies in a p orbital of O, r²SCAN's isotropic part there was 50% too large, and HSE06's 4%. At a Zn with spin in its d shell, the core's term that is left out can exceed the isotropic coupling. In six defects' cells in r²SCAN, four k-points moved the largest isotropic coupling by at most 3%, though in three the gap closed, so a larger cell, which wasn't tried, might not hold the electron so. LAK's and HSE06's values are at r²SCAN's structure, and would differ at their own. No second code has repeated a film.", "lab_check": "Against the largest principal values at ten nuclei, of interstitial Zn in ZnSe, H in CaF₂, muonium in MgO and the radicals ZnH, GaO and InO, HSE06's median miss was 5%, with eight within 30%, which passes our bars of 15% and three quarters. r²SCAN's was 5%, and LAK's 6%. But the only Ga and In among them, in GaO and InO, were 46 and 68% too small in HSE06, 30 and 44% in r²SCAN, and 10 and 12% in LAK. We found no measured coupling of a vacancy, or in a film.", "series": "Hyperfine couplings: oxygen vacancies in amorphous In–Ga–Zn oxide (In:Ga:Zn = 1:2:1)", "cell": {"name": "cell 3, site 118, from a later search", "atoms_with_no_defect": "In18 Ga36 Zn18 O99", "side_Å": 12.83, "film's_density_g/cm³": 5.66}, "charge": "+1", "metals_about_the_vacant_site_in_the_perfect_film": "InGaZn", "atoms_within_4_Å_of_the_defect_or_described_below,_by_their_numbers_in_this_cell,_xyz_in_Å": "the vacant site: 0.00 0.00 0.00; In 13: 0.76 1.74 0.37; Zn 62: -1.68 -0.37 1.03; Ga 49: 1.48 -0.01 -2.29; O 97: 2.22 1.21 -1.17; O 96: 0.31 0.94 2.66; O 105: -0.55 -1.78 2.15; O 110: 1.80 -1.62 -1.55; O 87: -2.66 1.01 -0.50; O 86: -0.39 2.67 -1.27; O 160: -0.13 0.46 -2.99; O 164: -2.97 -1.63 0.29; Zn 69: 0.61 -3.12 1.30; Ga 32: 0.40 -0.75 3.38; O 127: 3.37 -0.32 1.01; Ga 52: -2.14 2.34 -1.66; O 159: -2.69 0.74 2.27; O 165: -0.13 3.42 1.32; Zn 54: -3.50 -0.58 -1.26; O 130: 2.51 2.47 1.50; O 84: 2.48 -2.85 0.80; O 140: -0.37 -3.87 -0.34; Ga 44: -1.12 -0.88 -3.69; In 8: 3.42 2.74 -2.15; Ga 36: 0.57 3.84 -2.32", "about_this_form": ["In r²SCAN this form's highest filled level lies over the conduction edge or within 0.6 eV of it, so in a larger cell the band may take its electrons."], "electrons": "one more than O²⁻, OH⁻, H⁻ and H₂ need", "spin's_spread": {"r²SCAN": 0.048, "LAK": 0.044, "HSE06": 0.035}, "atom_with_the_most_spin_in_its_sphere": {"r²SCAN": "In 13", "LAK": "In 13", "HSE06": "In 13"}, "nuclei,_which_are_any_H_and_the_atoms_with_the_most_spin_or_contact_density": [{"nucleus": "¹¹⁵In of atom 13", "neighbours": "O at 2.13, 2.18, 2.20, 2.22 and 2.46 Å; nearest metal Zn at 3.15 Å", "from_the_defect_Å": 1.93, "in_the_perfect_film": "O at 2.06, 2.10, 2.14, 2.17, 2.29 and 2.47 Å; nearest metal Ga at 2.80 Å", "moved_from_there_Å": 0.17, "spin_in_s,_p_and_d": {"r²SCAN": "0.120 0.063 0.004", "LAK": "0.127 0.070 0.002", "HSE06": "0.144 0.067 0.006"}, "isotropic_coupling_MHz": {"r²SCAN": 3721, "LAK": 3666, "HSE06": 4113}, "principal_values_MHz": {"r²SCAN": [3656, 3657, 3852], "LAK": [3595, 3596, 3809], "HSE06": [4041, 4041, 4258]}}, {"nucleus": "¹⁷O of atom 96", "neighbours_(and_how_many_O_each_metal_has)": "Ga at 1.84 Å (4 O), Zn at 2.02 Å (4 O), In at 2.19 Å (6 O), In at 2.46 Å (5 O)", "from_the_defect_Å": 2.84, "in_the_perfect_film": "Ga at 1.84 Å (4 O), Zn at 2.00 Å (4 O), In at 2.19 Å (6 O), In at 2.47 Å (6 O)", "moved_from_there_Å": 0.09, "spin_in_s,_p_and_d": {"r²SCAN": "0.010 0.049 0.000", "LAK": "0.010 0.054 0.000", "HSE06": "0.011 0.049 0.000"}, "isotropic_coupling_MHz": {"r²SCAN": -92, "LAK": -94, "HSE06": -100}, "principal_values_MHz": {"r²SCAN": [-82, -82, -111], "LAK": [-84, -84, -114], "HSE06": [-89, -90, -120]}}, {"nucleus": "⁶⁷Zn of atom 62", "neighbours": "O at 1.95, 1.95, 2.13 and 2.28 Å; nearest metal Zn at 2.93 Å", "from_the_defect_Å": 2.0, "in_the_perfect_film": "O at 1.92, 1.96, 2.00, 2.17 and 2.37 Å; nearest metal Zn at 2.90 Å", "moved_from_there_Å": 0.12, "spin_in_s,_p_and_d": {"r²SCAN": "0.032 0.023 0.003", "LAK": "0.032 0.024 0.005", "HSE06": "0.033 0.024 0.003"}, "isotropic_coupling_MHz": {"r²SCAN": 147, "LAK": 141, "HSE06": 145}, "principal_values_MHz": {"r²SCAN": [142, 142, 155], "LAK": [136, 137, 152], "HSE06": [140, 141, 154]}}, {"nucleus": "¹⁷O of atom 97", "neighbours_(and_how_many_O_each_metal_has)": "Ga at 1.81 Å (4 O), In at 2.18 Å (5 O), In at 2.18 Å (6 O)", "from_the_defect_Å": 2.78, "in_the_perfect_film": "Ga at 1.86 Å (4 O), In at 2.16 Å (6 O), In at 2.17 Å (6 O)", "moved_from_there_Å": 0.09, "spin_in_s,_p_and_d": {"r²SCAN": "0.005 0.033 0.000", "LAK": "0.005 0.037 0.000", "HSE06": "0.006 0.035 0.000"}, "isotropic_coupling_MHz": {"r²SCAN": -49.3, "LAK": -48.6, "HSE06": -52.6}, "principal_values_MHz": {"r²SCAN": [-42.6, -42.7, -62.6], "LAK": [-41.8, -41.9, -62.2], "HSE06": [-45.4, -45.4, -67.0]}}, {"nucleus": "⁶⁹Ga of atom 36", "neighbours": "O at 1.84, 1.91, 1.91 and 1.92 Å; nearest metal In at 3.06 Å", "from_the_defect_Å": 4.52, "in_the_perfect_film": "O at 1.83, 1.89, 1.90 and 1.91 Å; nearest metal In at 3.00 Å", "moved_from_there_Å": 0.13, "spin_in_s,_p_and_d": {"r²SCAN": "0.004 0.001 0.001", "LAK": "0.003 0.001 0.001", "HSE06": "0.003 0.001 0.001"}, "isotropic_coupling_MHz": {"r²SCAN": 77.7, "LAK": 68.1, "HSE06": 65.3}, "principal_values_MHz": {"r²SCAN": [76.7, 77.0, 79.6], "LAK": [66.9, 67.2, 70.2], "HSE06": [64.2, 64.4, 67.4]}}, {"nucleus": "¹¹⁵In of atom 8", "neighbours": "O at 2.09, 2.14, 2.17, 2.18, 2.20 and 2.27 Å; nearest metal Zn at 3.03 Å", "from_the_defect_Å": 4.89, "in_the_perfect_film": "O at 2.10, 2.14, 2.16, 2.19, 2.20 and 2.29 Å; nearest metal Ga at 3.00 Å", "moved_from_there_Å": 0.04, "spin_in_s,_p_and_d": {"r²SCAN": "0.003 0.001 0.001", "LAK": "0.003 0.001 0.001", "HSE06": "0.003 0.001 0.001"}, "isotropic_coupling_MHz": {"r²SCAN": 101, "LAK": 82, "HSE06": 88}, "principal_values_MHz": {"r²SCAN": [99, 99, 105], "LAK": [79, 80, 86], "HSE06": [86, 86, 93]}}], "ESR_pattern's_standard_deviation_mT": {"whole": {"r²SCAN": 382.4, "LAK": 376.6, "HSE06": 422.4}, "without_the_nucleus_that_adds_most": {"r²SCAN": 17.3, "LAK": 13.2, "HSE06": 13.5}}, "run_times": ["r²SCAN single point with spin, and hyperfine couplings, in VASP (170 atoms): 2,353 s on 16 vCPUs (AMD EPYC).", "LAK single point with spin, and hyperfine couplings, in VASP (170 atoms): 2,449 s on 16 vCPUs (AMD EPYC).", "HSE06 single point with spin, and hyperfine couplings, in VASP (170 atoms): 3,191 s on 32 vCPUs (Intel Xeon)."]}